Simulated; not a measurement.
{"subject": "A step of wet etching: the Ge–Si bond of Ge(SiH₃)₂(OH)–SiH₃, attacked in water by HF with H₃O⁺, with 3 further water molecules", "context": "The cluster is a free molecule that stands for one site of SiGe, with no lattice to hold it. The etchant is met in acidified HF. Clusters and etchants are crossed systematically, so this needn't be a workable etch, and one step's rate isn't a film's etch rate.", "cluster_smiles": "[OH][Ge:1]([SiH3])([SiH3])[SiH3:2]", "etchant_smiles": "[FH:3].[OH3+]", "numbered_atoms": "1 is the centre, 2 leaves it, and 3 or an atom like it attacks. Protons on N, O, S and halogens are free to move, so the names are of the starting forms.", "total_charge": 1, "method": {"search": "A learned potential (OrbMol-v2), with a correction for the solvent that we fitted to DFT, searched at random for the complexes, intermediates and saddles, with protons passing directly or by way of the other molecules. It kept only paths on which the named etchant breaks the named bond, though a water may bind the centre too, and which leave the cluster's other bonds whole. So an attack by another of the molecules, on another bond or on a capping group may be faster. Most of that search ran on a quicker network that we taught to copy the potential, which then refined the lowest. All structures are closed shells, so no path by way of radicals, or of the solid's own electrons and holes, was searched.", "structures_and_vibrations": "B3LYP-D4 in PySCF, in a C-PCM continuum of water with SMD's radii (but at least 2 Å for metals), then converged the lowest candidates, followed each saddle downhill to both its ends by relaxations in short steps, and gave the vibrations, by differences of its forces. Its basis is def2-SVP on H to F, and def2-TZVP on heavier atoms without the main groups' f functions, with diffuse functions on N, chalcogens and halogens. Every structure, vibration and energy here is from DFT or beyond. ", "energies": "Final energies are single points by PySCF, in the def2-TZVPD basis with density fitting, in SMD's continuum of water at 25 °C, with SMD18's radii for Br and I and at least 2 Å for each metal. Elements past Kr have def2's scalar-relativistic core potentials, and there is no other relativity, no spin–orbit coupling and no counterpoise correction. The second continuum is C-PCM, with 1.2 times the van der Waals radii (1.32 Å for H, and at least 2.4 Å for metals) and no surface tensions. The values in a vacuum are on the same structures. There most ions with two or more negative charges don't bind their last electrons, which only the basis holds in. CCSD(T) is a composite estimate of its basis limit in a vacuum, with ωB97M-V's solvation energy added: Hartree–Fock in quadruple zeta, MP2's correlation extrapolated from triple and quadruple zeta (both by PySCF), and Psi4's DLPNO-CCSD(T) less its local MP2 in triple zeta, with its normal cut-offs, but for a tight one on pairs and looser ones on triples. The bases are jun-cc-pV(n+d)Z for H, B to F and Al to Cl, cc-pwCVnZ for the d block, and aug-cc-pwCVnZ less its highest diffuse shell for the heavier p block, with core potentials from Cu on. The d block's outer cores and the heavier p block's d shells are correlated, and other cores are frozen. On 14 small reactions of ours, the local approximation was 0.014 eV (0.6% of their mean size) from canonical CCSD(T) on average, and at most 0.04 eV (3%), and bound every complex a little too weakly.", "charges_and_bond_orders": "Charges, Wiberg's bond orders (both in intrinsic atomic orbitals) and frontier levels are ωB97M-V's in SMD. Atoms are numbered by their lines in that point's own structure, and angles are in degrees.", "free_energies": "A free energy adds to each method's energy the zero-point and thermal terms of a rigid rotor and harmonic oscillator, with Grimme's free-rotor entropy for soft modes, at 1 mol/L. Each state is the lowest arrangement that was found for it, with no symmetry number or entropy of conformers, so values are for one bond. Changes of conformer and of hydrogen bonds, the moves of protons away from an intermediate's centre or within the reactants' and products' complexes, and a metal's uptake of water are all taken to be fast.", "barriers_and_rates": "The barrier is the largest rise in free energy along the path, from the separate reactants, their complex, or any intermediate that is reached before that rise's top. B3LYP-D4, with estimated thermal terms, judges which minima off the path are so reached. But where such a minimum seemed deep enough to raise the barrier, and its way in lay within about 30 kJ/mol of that top, ωB97M-V at 25 °C settles it for all methods. Every method's barrier is along the path that is lowest by ωB97M-V, which needn't be its own lowest. Rates are Eyring's, with no tunnelling or recrossing. The continuum is that of pure water at 25 °C at every temperature, which is a rough stand-in for a hot or concentrated bath, and its own entropy is counted in the energy. Bringing molecules together costs a gas's entropy here, so a barrier from the separate reactants probably grows too fast with temperature, by roughly 15 kJ/mol in 100 K, and these rates give no reliable activation energy."}, "known_errors": "These calculations missed their check against measurements, in every method. On 31 measured rates of molecules in water, ωB97M-V's barriers are 13 kJ/mol (17%) off on average, which is over a hundredfold in rate. It orders 49 of 53 clearly different pairs of molecules' rates rightly, but its differences are about as far off as the measured ones are large. Against 19 etch rates of Si, Ge and their compounds, each taken as one site's barrier, it's 27 kJ/mol (30%) off, and orders only 16 of 21 clear pairs rightly, so it doesn't predict selectivities. Its 22 activation energies are 30 kJ/mol (51%) too low on average. No molecule tested an oxidation, fluoride's attack on Si, or any bond of Si or Ge but Si–O, and nothing tested HfO₂, ZrO₂, a low-k film or any III–V compound but AlN. For bonds of Ge, ωB97M-V rightly makes SiGe slower than Si in TMAH, but with a barrier 40 kJ/mol (46%) too high. That of Ge in H₂O₂ is 57 (83%) too high, which wrongly makes it slower than Si there, though it really etches far faster. In our own tests, three new searches in place of the one, with an earlier and less thorough way of following them up, moved 102 barriers by 4 kJ/mol (6%) on average, 13 of them by over 10, and by at most 26. Converging and vibrating the structures again in a triple-zeta basis on every atom moved 21 smaller cases' barriers by 1.2 kJ/mol (1.4%) on average, and by at most 4. The forces leave out the grid's response. Adding it, on a finer grid, moved 34 structures' free energies by 0.3 kJ/mol on average (0.4% of a typical barrier), and by at most 3.", "separate_reactants": {"about": "The zero of every level is the cluster alone at 1 mol/L, and the etchant together with its waters at 1 mol/L, each in the continuum. That leaves out the coming together of HF and H₃O⁺ from a dilute bath, whose free energy is +21 kJ/mol by ωB97M-V at 1 mol/L, from three waters round each.", "cluster": {"centre": "Ge2", "centre's_charge": 0.33, "centre's_neighbours": [{"atoms": "Ge2–Si5", "group": "SiH₃, which leaves", "length_ang": 2.404, "bond_order": 0.96, "charge": 0.42}, {"atoms": "Ge2–O1", "group": "OH", "length_ang": 1.852, "bond_order": 0.73, "charge": -0.89, "hydrogen_bonds_accepted": 0, "angle_from_the_leaving_atom": 107}, {"atoms": "Ge2–Si3", "group": "SiH₃", "length_ang": 2.396, "bond_order": 0.97, "charge": 0.44, "angle_from_the_leaving_atom": 113}, {"atoms": "Ge2–Si4", "group": "SiH₃", "length_ang": 2.404, "bond_order": 0.96, "charge": 0.42, "angle_from_the_leaving_atom": 113}], "highest_filled_eV": -9.252, "lowest_empty_eV": 0.746}, "etchant_with_its_waters": {"molecules": "HF + H₃O⁺ + 3 H₂O", "highest_filled_eV": -12.274, "imaginary_modes_counted_as_real_per_cm": ["30i"]}}, "mechanism": "direct: no adduct of the new group was found to lie on the path", "lowest_path_found": [{"point": "the reactants' complex", "molecules": "GeSi₃H₁₀O + HF + H₃O⁺ + 3 H₂O", "free_energy_at_25_C_kJ_per_mol": {"ωB97M-V": 9.9, "PBE0-D3(BJ)": 5.7, "r²SCAN-D4": 12.2, "LC-ωPBE-D3(BJ)": 8.1, "ωB97M-V in C-PCM": 14.1}, "energy_without_thermal_terms_by_ωB97M-V_kJ_per_mol": -52.4, "centre": "Ge2", "centre's_charge": 0.28, "centre's_neighbours": [{"atoms": "Ge2–Si5", "group": "SiH₃, which leaves", "length_ang": 2.405, "bond_order": 0.97, "charge": 0.45}, {"atoms": "Ge2–O1", "group": "OH", "length_ang": 1.891, "bond_order": 0.66, "charge": -0.77, "hydrogen_bonds_accepted": 2, "angle_from_the_leaving_atom": 105}, {"atoms": "Ge2–Si3", "group": "SiH₃", "length_ang": 2.4, "bond_order": 0.97, "charge": 0.45, "angle_from_the_leaving_atom": 114}, {"atoms": "Ge2–Si4", "group": "SiH₃", "length_ang": 2.404, "bond_order": 0.97, "charge": 0.45, "angle_from_the_leaving_atom": 114}]}, {"point": "saddle 1", "what": "Between the two ends of its descents, Ge2–F6 forms, Ge2–Si5 breaks, H11 moves from O1 to Si5 and H23 moves from F6 to O7.", "unstable_mode_per_cm": "883i", "that_mode_mostly_changes": ["Si5–H11", "O1–H11"], "free_energy_at_25_C_kJ_per_mol": {"ωB97M-V": 162.9, "PBE0-D3(BJ)": 163.5, "r²SCAN-D4": 159.9, "LC-ωPBE-D3(BJ)": 177.2, "ωB97M-V in C-PCM": 171.1}, "energy_without_thermal_terms_by_ωB97M-V_kJ_per_mol": 111.3, "centre": "Ge2", "centre's_charge": 0.81, "centre's_neighbours": [{"atoms": "Ge2–Si5", "group": "SiH₃, which leaves", "length_ang": 3.398, "bond_order": 0.14, "charge": -0.09}, {"atoms": "Ge2–O1", "group": "OH₂", "length_ang": 1.913, "bond_order": 0.57, "charge": -0.7, "hydrogen_bonds_accepted": 1, "angle_from_the_leaving_atom": 65}, {"atoms": "Ge2–Si3", "group": "SiH₃", "length_ang": 2.408, "bond_order": 0.94, "charge": 0.47, "angle_from_the_leaving_atom": 81}, {"atoms": "Ge2–Si4", "group": "SiH₃", "length_ang": 2.408, "bond_order": 0.94, "charge": 0.48, "angle_from_the_leaving_atom": 85}, {"atoms": "Ge2–F6", "group": "F", "length_ang": 1.843, "bond_order": 0.55, "charge": -0.56, "hydrogen_bonds_accepted": 1, "angle_from_the_leaving_atom": 159}], "other_changing_bonds": [{"atoms": "O1–H11", "length_ang": 1.128, "bond_order": 0.49}, {"atoms": "Si5–H11", "length_ang": 2.007, "bond_order": 0.36}]}, {"point": "the products' complex", "molecules": "GeSi₂H₇OF + SiH₄ + H₃O⁺ + 3 H₂O", "free_energy_at_25_C_kJ_per_mol": {"ωB97M-V": -15.8, "PBE0-D3(BJ)": 5.6, "r²SCAN-D4": -4.4, "LC-ωPBE-D3(BJ)": -1.2, "ωB97M-V in C-PCM": -12.5}, "energy_without_thermal_terms_by_ωB97M-V_kJ_per_mol": -75.3, "centre": "Ge2", "centre's_charge": 0.87, "centre's_neighbours": [{"atoms": "Ge2–Si5", "group": "SiH₄, which leaves", "length_ang": 4.372, "bond_order": 0, "charge": 0.58}, {"atoms": "Ge2–O1", "group": "OH", "length_ang": 1.817, "bond_order": 0.77, "charge": -0.81, "hydrogen_bonds_accepted": 1}, {"atoms": "Ge2–Si3", "group": "SiH₃", "length_ang": 2.406, "bond_order": 0.95, "charge": 0.46}, {"atoms": "Ge2–Si4", "group": "SiH₃", "length_ang": 2.415, "bond_order": 0.94, "charge": 0.45}, {"atoms": "Ge2–F6", "group": "F", "length_ang": 1.837, "bond_order": 0.55, "charge": -0.57, "hydrogen_bonds_accepted": 1}]}], "barrier": {"at_25_C_kJ_per_mol": {"ωB97M-V": 162.9, "PBE0-D3(BJ)": 163.5, "r²SCAN-D4": 159.9, "LC-ωPBE-D3(BJ)": 177.2, "ωB97M-V in C-PCM": 171.1}, "range_over_the_methods_kJ_per_mol": 17.3, "that_range_as_percent_of_ωB97M-V's_barrier": 11, "by_ωB97M-V_it_runs": "from the separate reactants to saddle 1", "its_parts_by_ωB97M-V_kJ_per_mol": {"energy_in_a_vacuum": 100.4, "the_continuum": 10.9, "zero_point_energy": -1.3, "thermal_enthalpy": 2.4, "minus_T_times_entropy": 50.6}, "the_same_rise_by_the_structures'_B3LYP-D4_kJ_per_mol": 164.8}, "rates": [{"celsius": 25, "barrier_by_ωB97M-V_kJ_per_mol": 162.9, "log10_of_the_rate_per_second_with_1_mol_per_L_of_etchant_with_its_parts_together": {"ωB97M-V": -15.7, "PBE0-D3(BJ)": -15.8, "r²SCAN-D4": -15.2, "LC-ωPBE-D3(BJ)": -18.3, "ωB97M-V in C-PCM": -17.2}}, {"celsius": 80, "barrier_by_ωB97M-V_kJ_per_mol": 172.8, "log10_of_the_rate_per_second_with_1_mol_per_L_of_etchant_with_its_parts_together": {"ωB97M-V": -12.7, "PBE0-D3(BJ)": -12.8, "r²SCAN-D4": -12.2, "LC-ωPBE-D3(BJ)": -14.8, "ωB97M-V in C-PCM": -13.9}}], "another_path": {"mechanism": "dissociative: the bond breaks before the new group binds", "points": ["the reactants' complex", {"point": "saddle 2", "what": "Between the two ends of its descents, Ge2–Si5 breaks, H21 moves from F6 to Si5, H23 moves from O7 to O10 and H29 moves from O10 to F6.", "unstable_mode_per_cm": "1088i", "that_mode_mostly_changes": ["F6–H21", "Si5–H21"], "free_energy_at_25_C_kJ_per_mol": {"ωB97M-V": 177.3, "PBE0-D3(BJ)": 173.7, "r²SCAN-D4": 164.7, "LC-ωPBE-D3(BJ)": 181.9, "ωB97M-V in C-PCM": 176.8}, "energy_without_thermal_terms_by_ωB97M-V_kJ_per_mol": 121.9, "centre": "Ge2", "centre's_charge": 0.51, "centre's_neighbours": [{"atoms": "Ge2–Si5", "group": "SiH₄, which leaves", "length_ang": 2.703, "bond_order": 0.44, "charge": 0.59}, {"atoms": "Ge2–O1", "group": "OH", "length_ang": 1.824, "bond_order": 0.77, "charge": -0.81, "hydrogen_bonds_accepted": 1, "angle_from_the_leaving_atom": 92}, {"atoms": "Ge2–Si3", "group": "SiH₃", "length_ang": 2.403, "bond_order": 0.94, "charge": 0.51, "angle_from_the_leaving_atom": 126}, {"atoms": "Ge2–Si4", "group": "SiH₃", "length_ang": 2.415, "bond_order": 0.93, "charge": 0.48, "angle_from_the_leaving_atom": 93}], "other_changing_bonds": [{"atoms": "Si5–H21", "length_ang": 1.733, "bond_order": 0.42}, {"atoms": "F6–H21", "length_ang": 1.372, "bond_order": 0.19}, {"atoms": "F6–H29", "length_ang": 1.476, "bond_order": 0.18}, {"atoms": "O7–H23", "length_ang": 1.494, "bond_order": 0.21}, {"atoms": "O10–H23", "length_ang": 1.044, "bond_order": 0.62}, {"atoms": "O10–H29", "length_ang": 1.023, "bond_order": 0.65}]}, {"point": "intermediate 1", "what": "an intermediate with the bond broken and nothing in its place", "molecules": "GeSi₂H₇O⁺ + SiH₄ + HF + 4 H₂O", "free_energy_at_25_C_kJ_per_mol": {"ωB97M-V": 110.8, "PBE0-D3(BJ)": 127.0, "r²SCAN-D4": 118.3, "LC-ωPBE-D3(BJ)": 130.7, "ωB97M-V in C-PCM": 108.2}, "energy_without_thermal_terms_by_ωB97M-V_kJ_per_mol": 59.1, "centre": "Ge2", "centre's_charge": 0.74, "centre's_neighbours": [{"atoms": "Ge2–Si5", "group": "SiH₄, which leaves", "length_ang": 3.399, "bond_order": 0.11, "charge": 0.75}, {"atoms": "Ge2–O1", "group": "OH", "length_ang": 1.773, "bond_order": 0.92, "charge": -0.8, "hydrogen_bonds_accepted": 1, "angle_from_the_leaving_atom": 95}, {"atoms": "Ge2–Si3", "group": "SiH₃", "length_ang": 2.418, "bond_order": 0.92, "charge": 0.52, "angle_from_the_leaving_atom": 99}, {"atoms": "Ge2–Si4", "group": "SiH₃", "length_ang": 2.415, "bond_order": 0.93, "charge": 0.5, "angle_from_the_leaving_atom": 96}]}, {"point": "held point 1", "what": "No lower saddle was found for this part, in which Ge2–F6 forms, H28 moves from O10 to O8 and H30 moves from F6 to O10. In its place this is the structure relaxed with Ge2–F6 held apart, from which DFT falls to the bonded side when it's let go.", "force_left_on_that_bond_eV_per_ang": 0.07, "free_energy_at_25_C_kJ_per_mol": {"ωB97M-V": 111.4, "PBE0-D3(BJ)": 124.2, "r²SCAN-D4": 120.5, "LC-ωPBE-D3(BJ)": 126.9, "ωB97M-V in C-PCM": 110.2}, "energy_without_thermal_terms_by_ωB97M-V_kJ_per_mol": 60.3, "centre": "Ge2", "centre's_charge": 0.71, "centre's_neighbours": [{"atoms": "Ge2–Si5", "group": "SiH₄, which leaves", "length_ang": 3.23, "bond_order": 0.13, "charge": 0.73}, {"atoms": "Ge2–O1", "group": "OH", "length_ang": 1.772, "bond_order": 0.92, "charge": -0.8, "hydrogen_bonds_accepted": 1, "angle_from_the_leaving_atom": 77}, {"atoms": "Ge2–Si3", "group": "SiH₃", "length_ang": 2.425, "bond_order": 0.92, "charge": 0.5, "angle_from_the_leaving_atom": 100}, {"atoms": "Ge2–Si4", "group": "SiH₃", "length_ang": 2.418, "bond_order": 0.93, "charge": 0.51, "angle_from_the_leaving_atom": 102}, {"atoms": "Ge2–F6", "group": "FH", "length_ang": 3.568, "bond_order": 0, "charge": -0.57, "hydrogen_bonds_accepted": 1, "angle_from_the_leaving_atom": 159}]}, "the products' complex"], "barrier_at_25_C_kJ_per_mol": {"ωB97M-V": 177.3, "PBE0-D3(BJ)": 173.7, "r²SCAN-D4": 164.7, "LC-ωPBE-D3(BJ)": 181.9, "ωB97M-V in C-PCM": 176.8}}, "other_minima": [{"point": "intermediate 2", "what": "an adduct", "molecules": "GeSi₃H₁₃O₂⁺ + HF + 3 H₂O", "free_energy_at_25_C_kJ_per_mol": {"ωB97M-V": 16.3, "PBE0-D3(BJ)": 28.2, "r²SCAN-D4": 30.5, "LC-ωPBE-D3(BJ)": 23.5, "ωB97M-V in C-PCM": 11.5}, "energy_without_thermal_terms_by_ωB97M-V_kJ_per_mol": -51.0, "centre": "Ge2", "centre's_charge": 0.24, "centre's_neighbours": [{"atoms": "Ge2–Si5", "group": "SiH₃, which leaves", "length_ang": 2.398, "bond_order": 0.97, "charge": 0.47}, {"atoms": "Ge2–O1", "group": "OH₂", "length_ang": 2.126, "bond_order": 0.38, "charge": -0.7, "hydrogen_bonds_accepted": 0, "angle_from_the_leaving_atom": 97}, {"atoms": "Ge2–Si3", "group": "SiH₃", "length_ang": 2.399, "bond_order": 0.97, "charge": 0.48, "angle_from_the_leaving_atom": 118}, {"atoms": "Ge2–Si4", "group": "SiH₃", "length_ang": 2.399, "bond_order": 0.97, "charge": 0.48, "angle_from_the_leaving_atom": 125}, {"atoms": "Ge2–O8", "group": "OH₂", "length_ang": 2.372, "bond_order": 0.23, "charge": -0.73, "hydrogen_bonds_accepted": 0, "angle_from_the_leaving_atom": 86}]}], "net_reaction": {"about": "That bond's reaction with the neutral reagent, between separate molecules in the continuum with no explicit water, each at 1 mol/L but for water, which is pure. Against eight measured equilibria, ωB97M-V's net reactions are 28 kJ/mol (109%) too favourable for the four in which HF replaces a borate's OH, and 6 (47%) off on average for the rest. Against the NBS tables (Wagman et al., J. Phys. Chem. Ref. Data 11, Suppl. 2, 1982), ωB97M-V in SMD hydrates a lone HF 14 kJ/mol (43%) too weakly, and a water 4 kJ/mol (16%) too strongly, which by itself makes the side with HF too high.", "smiles": "F + [OH][Ge]([SiH3])([SiH3])[SiH3] >> [OH][Ge]([F])([SiH3])[SiH3] + [SiH4]", "free_energy_at_25_C_kJ_per_mol": {"ωB97M-V": -57.8, "PBE0-D3(BJ)": -38.2, "r²SCAN-D4": -54.2, "LC-ωPBE-D3(BJ)": -46.3, "CCSD(T)": -46.0, "ωB97M-V in C-PCM": -57.6}, "energy_without_thermal_terms_by_ωB97M-V_kJ_per_mol": -49.3}, "other_saddles_or_held_points": {"about": "These are the structures' own B3LYP-D4 energies, with no thermal terms, above the reactants' complex. None is on the paths above.", "list": [{"between": ["the reactants' complex", "an adduct"], "is_a_saddle": true, "energy_kJ_per_mol": 19.4, "changing_bonds_ang": ["O–Ge 2.09", "Ge–F 2.29", "F–H 1.19", "O–H 1.16"]}, {"between": ["the reactants' complex", "intermediate 2"], "is_a_saddle": false, "energy_kJ_per_mol": 27.7, "changing_bonds_ang": ["Ge–O 3.46"]}, {"between": ["the products' complex", "an intermediate with the bond broken and a new group on the centre"], "is_a_saddle": true, "energy_kJ_per_mol": 175.1, "changing_bonds_ang": ["O–H 1.05", "Si–H 2.00", "O–H 1.13", "O–H 1.46"]}]}, "starts_in_the_search": 8294, "series": ["Ge–SiH₃, with OH or SiH₃ on the centre, in which what changes is the number of SiH₃ groups on the centre", "Ge(OH)–SiH₃, with SiH₃ or GeH₃ on the centre, in which what changes is the number of GeH₃ groups on the centre", "M(OH) with three M′H₃ groups, one of which leaves, in which what changes is the elements M and M′", "Ge(SiH₃)₂(OH)–SiH₃ with each etchant"], "structures_ang": {"the separate cluster": ["O 1.787 0.954 -0.810", "Ge 0.280 0.121 -0.129", "Si 0.754 -2.191 -0.544", "Si 0.159 0.656 2.212", "Si -1.613 0.937 -1.366", "H 1.730 1.917 -0.717", "H 2.006 -2.586 0.151", "H -0.370 -3.017 -0.034", "H 0.911 -2.425 -2.002", "H 1.381 0.179 2.909", "H 0.044 2.127 2.390", "H -1.032 0.000 2.812", "H -1.741 2.407 -1.185", "H -2.851 0.278 -0.875", "H -1.443 0.642 -2.812"], "the reactants' complex": ["O 1.232 0.035 0.408", "Ge 0.555 1.002 -1.068", "Si -1.552 -0.083 -1.452", "Si 0.395 3.290 -0.348", "Si 2.165 0.645 -2.818", "F -0.149 -3.911 0.084", "O -0.379 -0.439 2.360", "O -2.015 1.530 2.694", "O -1.766 -2.479 1.712", "O 1.787 -2.529 -0.259", "H 2.060 0.415 0.748", "H -2.443 0.109 -0.282", "H -1.335 -1.532 -1.685", "H -2.165 0.533 -2.655", "H -0.694 3.444 0.650", "H 1.685 3.703 0.261", "H 0.103 4.139 -1.531", "H 2.334 -0.814 -3.038", "H 1.674 1.286 -4.064", "H 3.470 1.241 -2.432", "H 0.677 -3.317 -0.082", "H 0.270 -0.226 1.599", "H -1.006 0.356 2.483", "H -1.243 -3.035 1.089", "H -1.927 2.203 2.000", "H -1.854 2.006 3.525", "H -2.563 -2.222 1.222", "H -0.946 -1.257 2.081", "H 2.038 -2.505 -1.197", "H 1.593 -1.586 -0.008"], "saddle 1": ["O -0.691 -0.280 0.007", "Ge 0.678 0.335 -1.179", "Si 1.800 -1.572 -2.129", "Si -0.167 2.369 -2.154", "Si -1.991 -1.141 -2.676", "F 1.801 0.882 0.176", "O 0.808 1.612 2.499", "O 0.044 -2.062 1.684", "O -1.585 1.729 1.725", "O 0.922 -0.579 3.883", "H -1.299 -0.701 -0.845", "H 1.449 -2.740 -1.289", "H 3.259 -1.311 -2.098", "H 1.317 -1.734 -3.518", "H -1.558 2.546 -1.680", "H 0.702 3.478 -1.691", "H -0.106 2.221 -3.625", "H -1.637 -0.375 -3.928", "H -3.494 -1.006 -2.664", "H -1.803 -2.565 -3.134", "H 0.781 -2.587 1.334", "H 0.870 0.785 3.091", "H 1.273 1.382 1.650", "H -0.199 1.728 2.231", "H -1.494 1.054 1.016", "H 0.396 -1.611 2.486", "H -1.809 2.558 1.273", "H -0.392 -1.019 0.670", "H 0.321 -0.608 4.647", "H 1.802 -0.788 4.240"], "the products' complex": ["O -1.107 0.645 -0.923", "Ge 0.453 1.570 -0.829", "Si -0.187 3.807 -0.219", "Si 2.017 0.839 -2.518", "Si 1.934 -2.134 0.960", "F 1.177 0.923 0.730", "O -2.183 -2.489 0.733", "O -2.307 0.017 1.255", "O -0.999 -1.957 -1.726", "O -0.466 0.678 2.920", "H 0.681 -1.923 1.721", "H -0.877 4.435 -1.370", "H -1.095 3.697 0.948", "H 1.038 4.563 0.136", "H 3.364 0.840 -1.901", "H 1.632 -0.521 -2.959", "H 1.954 1.797 -3.647", "H 1.731 -1.775 -0.463", "H 2.307 -3.570 1.039", "H 3.031 -1.322 1.539", "H -2.283 -1.007 1.145", "H -1.729 -2.433 -0.142", "H -1.636 0.271 1.989", "H -1.505 -2.194 -2.520", "H -0.094 -2.264 -1.899", "H -1.883 0.361 0.387", "H -1.564 -2.962 1.312", "H -1.020 -0.268 -1.302", "H -0.621 1.536 3.345", "H 0.238 0.837 2.257"], "saddle 2": ["O 1.702 -0.555 -0.985", "Ge 0.145 -0.155 -1.846", "Si -0.580 1.910 -0.854", "Si 0.288 -0.573 -4.220", "Si -0.876 -2.603 -1.323", "F -2.197 -0.591 0.066", "O 1.441 -0.709 1.748", "O -0.969 1.536 3.537", "O 1.682 1.866 2.803", "O -1.038 -0.711 2.274", "H 2.253 -1.218 -1.433", "H -0.425 1.815 0.610", "H -1.980 2.159 -1.263", "H 0.316 2.956 -1.407", "H 0.440 0.731 -4.906", "H 1.466 -1.444 -4.440", "H -0.964 -1.251 -4.629", "H 0.208 -3.043 -2.232", "H -0.651 -3.105 0.047", "H -2.204 -2.912 -1.888", "H -1.231 -0.980 -0.828", "H 1.662 0.193 2.075", "H -0.026 -0.775 2.026", "H 1.587 -0.681 0.772", "H -0.040 1.785 3.313", "H -1.523 2.235 3.155", "H 1.862 2.567 2.156", "H 2.325 2.011 3.515", "H -1.554 -0.642 1.393", "H -1.119 0.182 2.767"], "intermediate 1": ["O -1.310 0.900 -0.325", "Ge -0.240 0.648 -1.716", "Si -0.445 -1.491 -2.825", "Si 0.466 2.836 -2.454", "Si 2.537 0.008 0.138", "F -0.812 -1.960 2.369", "O -0.163 1.985 1.917", "O -0.064 -0.062 3.547", "O 0.588 -2.036 -0.012", "O -2.697 -1.146 0.589", "H -0.476 -1.073 2.928", "H 0.892 -2.114 -2.863", "H -0.898 -1.144 -4.195", "H -1.469 -2.285 -2.117", "H 0.716 3.631 -1.231", "H 1.694 2.651 -3.259", "H -0.645 3.390 -3.260", "H 3.237 -1.164 -0.415", "H 3.376 1.227 0.040", "H 1.970 -0.140 1.485", "H 1.405 0.354 -0.836", "H -0.711 2.719 2.235", "H -1.826 0.090 -0.017", "H -0.611 1.660 1.099", "H -0.125 0.755 2.953", "H -0.634 0.109 4.315", "H 1.006 -2.902 -0.119", "H 0.123 -2.080 0.848", "H -2.792 -1.839 -0.084", "H -2.094 -1.527 1.265"], "held point 1": ["O -0.880 -0.596 -0.336", "Ge 0.194 0.760 -0.721", "Si 0.050 2.684 0.747", "Si 1.865 0.010 -2.300", "Si -2.349 1.302 -2.637", "F 2.031 -0.370 2.121", "O -0.286 0.108 3.501", "O 0.248 -3.090 -0.365", "O -2.354 -0.217 1.784", "O 2.476 -2.383 0.893", "H -0.938 1.569 -2.077", "H 0.392 3.845 -0.105", "H -1.339 2.745 1.248", "H 1.040 2.470 1.821", "H 2.240 1.189 -3.110", "H 2.995 -0.492 -1.487", "H 1.233 -1.057 -3.106", "H -3.246 1.354 -1.467", "H -2.269 -0.030 -3.266", "H -2.556 2.405 -3.597", "H 0.372 -3.363 -1.287", "H -1.643 -0.083 2.466", "H -0.307 -0.479 4.272", "H 0.544 -0.117 3.028", "H -1.494 -0.437 0.454", "H -0.233 -2.230 -0.410", "H -2.834 0.625 1.746", "H 1.666 -2.672 0.376", "H 3.167 -2.215 0.233", "H 2.215 -1.233 1.581"], "intermediate 2": ["O -0.095 -0.596 2.468", "Ge -1.153 -0.180 0.671", "Si -3.312 -0.507 1.667", "Si -0.311 2.066 0.729", "Si -0.213 -1.964 -0.628", "F -0.600 1.092 -3.201", "O 1.592 1.609 -2.356", "O -2.357 0.408 -1.287", "O 2.945 -0.088 -0.683", "O 2.455 -0.568 2.025", "H -0.336 -1.429 2.907", "H -3.912 0.814 1.975", "H -4.182 -1.240 0.715", "H -3.162 -1.291 2.919", "H -0.720 2.804 -0.487", "H -0.895 2.715 1.930", "H 1.165 2.049 0.851", "H 0.512 -1.416 -1.797", "H 0.709 -2.763 0.214", "H -1.330 -2.820 -1.100", "H 0.341 1.281 -2.835", "H 2.034 0.946 -1.765", "H 2.210 1.762 -3.089", "H 3.829 0.315 -0.660", "H -2.943 -0.273 -1.654", "H -1.765 0.677 -2.029", "H 2.615 -0.427 1.061", "H 3.080 -0.940 -1.129", "H 0.915 -0.623 2.333", "H 2.885 -1.412 2.234"]}, "run_times": ["search by a learned potential (OrbMol-v2) plus a model of solvation (30 atoms): 972 s on 32 vCPUs (AMD EPYC).", "convergence of saddles, with the descents to their ends, by B3LYP-D4 in C-PCM water, in PySCF, 14 runs (30 atoms): 128 to 1,619 s each on 16 vCPUs (AMD EPYC, Intel Xeon).", "relaxation of the lowest candidates by B3LYP-D4 in C-PCM water, in PySCF, 7 runs (30 atoms): 185 to 785 s each on 16 vCPUs (AMD EPYC, Intel Xeon).", "vibrations by B3LYP-D4 in C-PCM water, in PySCF, 8 runs (30 atoms): 595 to 1,426 s each on 32 vCPUs (AMD EPYC).", "def2-TZVPD single points in PySCF, in four functionals in SMD water, and in ωB97M-V also in C-PCM and a vacuum, 16 runs (2 to 30 atoms): 11 to 1,863 s each on 4 vCPUs (AMD EPYC).", "search by a learned potential (OrbMol-v2) plus a model of solvation, 3 runs (12 to 15 atoms): 20 to 392 s each on 16 vCPUs (AMD EPYC).", "relaxation of the lowest candidates by B3LYP-D4 in C-PCM water, in PySCF, 5 runs (2 to 15 atoms): 12 to 165 s each on 4 vCPUs (AMD EPYC, Intel Xeon).", "vibrations by B3LYP-D4 in C-PCM water, in PySCF (15 atoms): 193 s on 16 vCPUs (AMD EPYC).", "vibrations by B3LYP-D4 in C-PCM water, in PySCF, 4 runs (2 to 15 atoms): 7 to 341 s each on 4 vCPUs (AMD EPYC).", "search by a learned potential (OrbMol-v2) plus a model of solvation, 2 runs (2 to 5 atoms): 11 to 16 s each on 4 vCPUs (AMD EPYC)."]}